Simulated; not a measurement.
{"formula": "Sr3Pt7Au2", "space_group": "R-3m", "property": "electric field gradients and quadrupole couplings", "method": {"name": "r²SCAN", "program": "dft", "known_error": "These runs use's own PAW data, which differ from the ground state's."}, "notes": ["The gradients are for atoms at rest. Vzz is the tensor's principal value of largest size. A coupling is the size of eQVzz/h, for the isotope's tabulated quadrupole moment Q (Stone, IAEA, INDC(NDS)-0833, 2021). A site's number counts its element's sites in the structure's order.", "Spin–orbit coupling is left out, which can move the gradients at and beside Pt and Au. In our tests it moved some heavy elements' by next to nothing, and Bi's in Bi₂Se₃ by over half."], "caution": "Some of these results are doubtful; see the notes after them.", "structure": {"cell": {"a": 5.515, "c": 27.004}, "sites": [["Sr", "3a", 0, 0, 0], ["Sr", "6c", 0, 0, 0.1412], ["Pt", "3b", 0, 0, 0.5], ["Pt", "18h", 0.1658, 0.8342, 0.2486], ["Au", "6c", 0, 0, 0.3327]], "relaxed_in": "r²SCAN", "starting_structure": "a calculated one from the Alexandria database"}, "values": {"sites": {"Sr1": {"Vzz_1e21_V_per_m2": 6.24, "asymmetry": 0.0, "isotope": "87Sr", "quadrupole_coupling_size_MHz": 46.0, "highest_NQR_line_MHz": 7.67}, "Sr2": {"Vzz_1e21_V_per_m2": -0.01}, "Pt1": {"Vzz_1e21_V_per_m2": -24.1, "asymmetry": 0.0}, "Pt2": {"Vzz_1e21_V_per_m2": -22.6, "asymmetry": 0.68}, "Au": {"Vzz_1e21_V_per_m2": -27.4, "asymmetry": 0.0, "Vzz_axis": "along c", "isotope": "197Au", "quadrupole_coupling_size_MHz": 362, "highest_NQR_line_MHz": 181}}}, "ground_state": {"method": "r²SCAN", "program": "dft", "energy_above_hull_meV_per_atom": 0, "magnetic_order": "none"}, "notes_on_the_results": {"notes": ["By Löwdin's projections in the DFT code, Au's d orbitals hold 9.67 electrons, and dxy + dx²−y² − (dxz + dyz)/2 − dz² is +0.07, with z along the axis of Vzz. These counts move charge from anions to cations, so they compare only between sites with like neighbours, and to about 0.03 electron. A positive imbalance makes Vzz more positive, but uneven p orbitals, which aren't counted, often outweigh it.", "The gradient at Pt1 and Pt2 is what is left of large parts that cancel.", "The gradient at Au is less sure than the known error says. Those of linear gold(I) were 11 to 38% too small, and those of square-planar gold(III) up to 1.9 mm/s off, most of all where the measured one is near zero.", "At Sr1, Sr2, Pt1 and Pt2, a coarser mesh of k-points may change the gradient by up to a quarter, or by 0.04 × 10²¹ V/m² where it is small.", "We haven't compared a gradient at Pt1 and Pt2 with measurement, so the known error doesn't cover it.", "At Sr2 the asymmetry comes out as 0.00, and 87Sr's coupling and highest NQR line as 0.094 and 0.016 MHz. Only Vzz is given as a value, and it shows only that the gradient is near zero, since in a metal so small a one may be mostly the k-mesh's noise."]}, "run_times": {"this_property": ["r²SCAN single point with electric field gradients (12 atoms, 864 k-points): 58 s on 4 vCPUs (Intel Xeon).", "r²SCAN single point with electric field gradients on a coarser k-mesh as a check (12 atoms, 392 k-points): 48 s on 4 vCPUs (Intel Xeon).", "r²SCAN single point (12 atoms, 392 k-points): 47 s on 4 vCPUs (Intel Xeon).", "Together these used 10 vCPU-minutes."]}}